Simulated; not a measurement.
{"formula": "Bi2AsSe", "space_group": "P2/c", "property": "orbital make-up of the electronic states", "method": {"name": "r²SCAN+rVV10, with Löwdin's projections of the states", "program": "our DFT code", "known_error": "In our tests on 61 crystals, our DFT code and VASP agreed within 0.05 eV on a centre and 1 point on a share nine times in ten, but another choice of orbitals often changes a share by 10 to 60% of itself, and typically moves a centre by 0.1 eV, or by 0.3 for an early metal's d and 0.7 for a metal's p."}, "notes": ["Our DFT code projects the states on free atoms' orbitals, made orthogonal by Löwdin's method, and our own script averages over energy, so counts and shares are approximate.", "A shell's centre is the mean energy of the middle 80% of its filled states, over all its element's atoms, and its marks are the means around their 10% and 90% points. Its count includes its share of the bonds, so a formally empty shell has one too.", "Energies are from the Fermi level, and states are counted down to −17 eV. A shell may have gaps between its marks, so its centre is a mean and needn't be a level. Weight in a distant band can pull a mark far out, and the centre too.", "Densities of states are of both spins, and are converged to about 5%, except beside narrow peaks and in dips. Those at the Fermi level are averaged over about 0.1 eV, so beside a steep edge they take in its tail.", "The rest of the states lies in shells that aren't named, such as most elements' outer s, or in no orbital, as between the atoms.", "These states are calculated without spin–orbit coupling, which would split Bi 6p and Se 4p."], "structure": {"cell": {"a": 6.049, "b": 6.083, "c": 12.651, "beta": 109.89}, "sites": [["Bi", "4g", 0.1383, 0.2104, 0.1134], ["Bi", "4g", 0.3544, 0.3151, 0.8739], ["As", "4g", 0.1692, 0.3329, 0.6363], ["Se", "4g", 0.3281, 0.1717, 0.3583]], "relaxed_in": "r²SCAN+rVV10", "starting_structure": "a calculated one from the Alexandria database"}, "values": {"filled_shells": {"Bi 6s": {"electrons_per_atom": 1.9, "centre_eV": -11.14, "lower_mark_eV": -13.6, "upper_mark_eV": -5.5}, "Bi 6p": {"electrons_per_atom": 2.7, "centre_eV": null, "lower_mark_eV": null, "upper_mark_eV": -0.7}, "As 4s": {"electrons_per_atom": 1.8, "centre_eV": -10.85, "lower_mark_eV": -13.1, "upper_mark_eV": -6.1}, "As 4p": {"electrons_per_atom": 3.6, "centre_eV": -3.06, "lower_mark_eV": -7.7, "upper_mark_eV": -1.3}, "Se 4p": {"electrons_per_atom": 4.4, "centre_eV": -3.6, "lower_mark_eV": -6.3, "upper_mark_eV": -1.8}}, "states_at_the_fermi_level_per_eV_per_atom": 0.43, "mean_states_per_eV_per_atom_in_ranges_from_the_fermi_level": {"−1.5 to 0 eV": 0.32, "−0.3 to 0 eV": 0.39, "0 to 0.3 eV": 0.44, "0 to 1.5 eV": 0.51}, "shares_at_the_fermi_level_percent": {"Bi 6p": 68, "As 4p": 11, "Se 4p": 10, "As 4s": 4, "Bi 6s": 2, "the rest": 6}, "states_at_the_fermi_level_per_eV_per_atom_of_its_element": {"Bi 6s": 0.019, "Bi 6p": 0.57, "As 4s": 0.061, "As 4p": 0.19, "Se 4p": 0.16}}, "ground_state": {"method": "r²SCAN+rVV10", "program": "our DFT code", "energy_above_hull_meV_per_atom": 100, "magnetic_order": "none"}, "notes_on_the_results": {"notes": ["Part of Bi 6p lies far down, among the s bands, which pull its lower mark down to −9.7 eV, and can pull its centre too, which comes out at −3.73 eV, so neither is given as a value.", "Within 1.5 eV of the Fermi level the density of states, per eV and atom and averaged over about 0.1 eV, is highest (0.63) at −1.45 eV. Within 1.5 eV of the Fermi level it is lowest (0.055) at −0.90 eV."]}, "run_times": {"this_property": ["Our DFT code, r²SCAN+rVV10 single point with density of states (16 atoms, 108 k-points, 726-point k-mesh for the density of states): 1.8 min on 16 vCPUs (AMD EPYC)."]}}